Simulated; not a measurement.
{"formula": "NaCe2Br6", "space_group": "P-31m", "property": "magnetic ground state among collinear orders", "method": {"name": "r²SCAN+U (U = 1 eV on Ce)", "program": "dft", "known_error": "On oxides and halides of Ce and uranium we have tested it on only two measured magnets, which are too few to give its error."}, "notes": ["The moments are spins alone, and a site's is that within a sphere whose radius is about 0.4 of its atom's shortest bond.", "In our tests on UO₂, CeO₂ and CeF₃, the gap in r²SCAN+U was about 1 to 3 eV too narrow (against the measured gaps in Chen and Kaltsoyannis, J. Phys. Chem. C 126, 11426, 2022; Lukens et al., Chemical Science, 2023; and Itoh et al., Journal of Luminescence, 2009)."], "caution": "Some of these results are doubtful; see the notes after them.", "values": {"magnetic_order": "ferromagnetic", "kind_of_order_is_decided_in_this_method": false, "net_moment_μB_per_formula_unit": 3.0, "magnetisation_T": 0.11, "site_moments_μB": {"Ce": 1.36}}, "structure": {"cell": {"a": 7.565, "c": 6.566}, "sites": [["Na", "1a", 0, 0, 0], ["Ce", "2d", "1/3", "2/3", 0.5], ["Br", "6k", 0.3397, 0, 0.2475]], "relaxed_in": "r²SCAN+U (U = 1 eV on Ce)", "starting_structure": "a guess, made by putting other elements into a known structure and scaling its cell"}, "ground_state": {"method": "r²SCAN+U", "program": "dft", "energy_above_hull_meV_per_atom": 45}, "notes_on_the_results": {"notes": ["By their coarse meshes of k-points, the list's energies can be several meV off.", "The crystal's relaxation moved far from the starting structure.", "The magnetic order is undecided, since the lowest states are too close to rank with confidence. One of them has opposed spins and no net moment, and the values are for another.", "This is the lowest state found from 14 collinear starts. The list's distances and energies, per Ce, are from rougher runs with fewer k-points, on the structure relaxed from parallel spins. With the full k-points, and relaxed only where that promised a gain, the best other state lies 0.2 meV per Ce higher. The list leaves out further states, from +4.0 up.", "In its magnetic order, a distortion strains the crystal by up to 1.1% and shifts atoms by up to 0.08 Å, which is averaged out in the structure that is given. Before that averaging, Ce has 6 Br (2 at 2.97, 2 at 3.00 and 2 at 3.02 Å).", "The electrons with a U may settle in several states, and this is the lowest that a search found in this cell. The moment on Ce is the spin alone, without the orbital moment, which opposes the spin and is usually larger. A run that starts from free atoms' orbitals, with high parallel spins, ends instead in a metal. That lies 11 meV per atom above the lowest state that a search of the orbitals finds, with both on a starting guess that a learned potential had relaxed and DFT hadn't."]}}